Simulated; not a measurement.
{"formula": "Ti4Bi2N", "space_group": "I4/mmm", "property": "orbital make-up of the electronic states", "method": {"name": "r²SCAN, with Löwdin's projections of the states", "program": "our DFT code", "known_error": "In our tests on 61 crystals, our DFT code and VASP agreed within 0.05 eV on a centre and 1 point on a share nine times in ten, but another choice of orbitals often changes a share by 10 to 60% of itself, and typically moves a centre by 0.1 eV, or by 0.3 for an early metal's d and 0.7 for a metal's p."}, "notes": ["Our DFT code projects the states on free atoms' orbitals, made orthogonal by Löwdin's method, and our own script averages over energy, so counts and shares are approximate.", "A shell's centre is the mean energy of the middle 80% of its filled states, over all its element's atoms, and its marks are the means around their 10% and 90% points. Its count includes its share of the bonds, so a formally empty shell has one too.", "What a shell has below the lowest energy that is counted, as in the 2s bands of N, O and F, is left out, so its count can be short.", "Energies are from the Fermi level, and states are counted down to −12 eV, or −17 for Bi 6s. A shell may have gaps between its marks, so its centre is a mean and needn't be a level. Weight in a distant band can pull a mark far out, and the centre too.", "Densities of states are of both spins, and are converged to about 5%, except beside narrow peaks and in dips. Those at the Fermi level are averaged over about 0.1 eV, so beside a steep edge they take in its tail.", "The rest of the states lies in shells that aren't named, such as most elements' outer s, or in no orbital, as between the atoms. Most metals' empty p shells aren't projected on, so their neighbours' counts and shares take in part of that weight.", "These states are calculated without spin–orbit coupling, which would split Bi 6p.", "The remaining notes are on the crystal's structure and ground state.", "r²SCAN can give a metal moments that are too large, or that the real one lacks, and can choose the wrong order."], "structure": {"cell": {"a": 4.255, "c": 14.291}, "sites": [["Ti", "4c", 0, 0.5, 0], ["Ti", "4e", 0, 0, 0.1389], ["Bi", "4e", 0, 0, 0.3502], ["N", "2a", 0, 0, 0]], "relaxed_in": "r²SCAN", "starting_structure": "a calculated one from the Alexandria database"}, "values": {"filled_shells": {"Ti 3d": {"electrons_per_atom": 2.9, "centre_eV": -1.89, "lower_mark_eV": -5.5, "upper_mark_eV": -0.3}, "Bi 6s": {"electrons_per_atom": 1.7, "centre_eV": -11.79, "lower_mark_eV": -12.3, "upper_mark_eV": -9.8}, "Bi 6p": {"electrons_per_atom": 3.8, "centre_eV": -3.44, "lower_mark_eV": -5.1, "upper_mark_eV": -2.1}, "N 2p": {"electrons_per_atom": 4.1, "centre_eV": -5.63, "lower_mark_eV": -6.6, "upper_mark_eV": -4.2}}, "states_at_the_fermi_level_per_eV_per_atom": 0.53, "mean_states_per_eV_per_atom_in_ranges_from_the_fermi_level": {"−1.5 to 0 eV": 0.67, "−0.3 to 0 eV": 0.62, "0 to 0.3 eV": 0.73, "0 to 1.5 eV": 0.91}, "shares_at_the_fermi_level_percent": {"Ti 3d": 77, "Bi 6p": 14, "N 2p": 2, "Bi 6s": 1, "the rest": 6}, "states_at_the_fermi_level_per_eV_per_atom_of_its_element": {"Ti 3d": 0.71, "Bi 6s": 0.019, "Bi 6p": 0.26, "N 2p": 0.084}}, "ground_state": {"method": "r²SCAN", "program": "our DFT code", "energy_above_hull_meV_per_atom": 68, "magnetic_order": "antiferromagnetic"}, "notes_on_the_results": {"notes": ["Within 1.5 eV of the Fermi level the density of states, per eV and atom and averaged over about 0.1 eV, is highest (1.69) at the upper end of that range. Within 1.5 eV of the Fermi level it is lowest (0.075) at the lower end of that range."]}, "run_times": {"this_property": ["Our DFT code, r²SCAN single point with density of states (14 atoms, 192 k-points, 1,280-point k-mesh for the density of states, spin-polarised): 1.9 min on 16 vCPUs (Intel Xeon)."]}}